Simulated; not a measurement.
{"formula": "Sr4V2O4(Se2O5)(SeO3)4", "space_group": "Fdd2", "property": "the paramagnet's gap, local moments and mass enhancement, from its d electrons' repulsion", "method": {"name": "DFT+DMFT, starting from the crystal as relaxed in r²SCAN", "program": "w2dynamics 1.1.5; Quantum ESPRESSO 7.5; TRIQS 4.0.2", "settings": {"double_counting": "following", "kelvin": 600, "anion_u": true}, "run_in": "r²SCAN+DMFT at 600 K", "by_quantity": ["band gap: r²SCAN+DMFT at 600 K, paramagnetic"], "in_general": "Dynamical mean-field theory solves open d shells' density–density repulsion by quantum Monte Carlo, without magnetic order, spin–orbit coupling or correlations between atoms. It starts from DFT, with a fixed U lowering anions' p levels. U is from linear response (±0.5 eV), and J 70% of the atom's. Gaps are mostly within 1 eV of measurement (Fe₂O₃'s is nearly doubled), γ within about threefold. Some Mott insulators stay metallic. Its bands are r²SCAN's, or PBEsol's if that loop fails, lets a d count run away or loses a high spin. In our tests its gaps on r²SCAN's and PBEsol's bands differed by up to about 0.8 eV, either way. On r²SCAN's its γ was lower in 9 of 10 metals, typically by 15%, and so further below measurement in 8. On r²SCAN's bands over a third of the high-spin oxides of Mn, Fe and Co didn't settle, and so got no values. On PBEsol's, the fluoride MnF₂'s gap is 2 to 4 eV too narrow. Quantum ESPRESSO gives the bands and U. TRIQS gives the orbitals and lattice sums, and w2dynamics the Monte Carlo, which TRIQS repeats. Our own scripts run the loop, fit the self-energy, and derive gaps, masses and γ.", "caveats": ["A broad band may give none, though it holds many states. The gap is found from a self-energy that is continued from imaginary frequencies, so gaps that differ by under about 0.4 eV may differ only by noise.", "Hund's coupling, the double counting and the use of a U on anions were chosen here to suit measured gaps, masses and heat capacities, perhaps including this crystal's."]}, "structure": {"cell": {"a": 12.15, "b": 25.342, "c": 12.896}, "sites": [["Sr", "16b", 0.1076, 0.2142, 0], ["Sr", "16b", 0.1209, 0.3775, 0.9769], ["V", "16b", 0.1072, 0.1303, 0.2554], ["Se", "16b", 0.0992, 0.0617, 0.9579], ["Se", "16b", 0.1082, 0.4497, 0.7235], ["Se", "16b", 0.1233, 0.0235, 0.507], ["O", "8a", 0, 0, 0.44], ["O", "16b", 0.0156, 0.4236, 0.5312], ["O", "16b", 0.0339, 0.4056, 0.7978], ["O", "16b", 0.0388, 0.2131, 0.5551], ["O", "16b", 0.0474, 0.0524, 0.8367], ["O", "16b", 0.0585, 0.165, 0.1596], ["O", "16b", 0.0696, 0.0504, 0.6146], ["O", "16b", 0.0703, 0.1546, 0.3978], ["O", "16b", 0.0768, 0.2166, 0.802], ["O", "16b", 0.0808, 0.3279, 0.46], ["O", "16b", 0.0871, 0.3706, 0.1891]], "relaxed_in": "r²SCAN", "starting_structure": "a measured one from the Crystallography Open Database"}, "values": {"paramagnet's_state_by_DMFT_(insulator_semimetal_bad_metal_damped_metal_or_Fermi_liquid)": "insulator", "paramagnet's_gap_by_DMFT_in_eV": 3.2, "magnetic_ions'_share_of_the_states_at_the_poorer_edge_of_the_gap_by_DMFT_taken_as_0_if_there_is_no_gap_or_a_wide_band_sets_it_in_%": 0, "mass_enhancement_by_DMFT": null, "electronic_heat_capacity_coefficient_γ_by_DMFT_per_formula_unit_in_mJ/(mol_K²)": null, "paramagnet's_largest_lasting_local_moment_along_one_axis_by_DMFT_in_μB": 0.0, "largest_instantaneous_local_moment_along_one_axis_by_DMFT_in_μB": 1.46}, "notes_on_the_results": {"notes": ["DFT+DMFT of the paramagnet at 600 K, by w2dynamics and TRIQS on Quantum ESPRESSO's r²SCAN bands without spin (with a GGA's pseudopotentials). A fixed U, from linear response in other compounds, acts on the p shells: 8 eV on O and 3 eV on Se. The d shells have U from linear response in PBEsol and J at 70% of the free atom's: 5.6 and 0.64 eV for V.", "The paramagnet is an insulator, with a gap of 3.2 eV, where the bands have a gap of 3.2 eV. In their nearest 0.5 eV, the main bodies of states are 2% V d on the filled side and 74% V d on the empty one.", "V's d shell holds 2.57 electrons with its share of the bonds (2.78 in the bands), and that number fluctuates by ±1.01. Electrons in each orbital, lowest level first (x lies along a, and z at right angles to a and b): mixed 0.42; mixed 0.50; dz² 0.51; mixed 0.56; mixed 0.59.", "V's moment is 1.46 μB at any instant, as a root mean square along one axis, and 0.01 μB of that lasts rather than being screened. Its d states peak at about −4.8, +1.8, +2.8 and +4.1 eV from the middle of the gap. Peaks that lie over 1 eV away are rough, and may merge. A broad band may give none, though it holds many states. The gap is found from a self-energy that is continued from imaginary frequencies, so gaps that differ by under about 0.4 eV may differ only by noise."]}, "run_times": {"this_calculation": ["Quantum ESPRESSO, DFPT@PBEsol linear-response Hubbard U with its ground state (66 atoms, 1 perturbed atom, coarse k- and q-meshes): 91 min on 16 vCPUs (AMD EPYC)."]}}